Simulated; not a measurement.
{"series": "Interstitial H at the dislocations of AlAs", "what_changes": "the dislocation", "about": "These values are gathered from the members' own records, and the series may have further members that aren't given here. A pair of members is compared in the methods that have both. The methods disagree on it if two put it in opposite orders, each by more than any stated margin, and it's otherwise too close to tell if one is within that margin. Signs are counted likewise. A percentage is null where the mean size is within the margin. Agreement between methods doesn't show that they're right.", "quantities": [{"quantity": "the binding energy at the best place found, with the Fermi level at mid-gap unless a note says otherwise, in eV (positive for attraction)", "methods_and_checks": ["Plane-wave PAW DFT, on periodic arrays of dislocations 1 to 4 nm apart. r²SCAN relaxed the structures, and the other methods are single points. This kind of calculation missed its small check against measurements. In Si, r²SCAN binds neutral O 44% and neutral B 90% more strongly than measured, and neutral Au 53% more weakly, though measurements average over sites. A weaker check of sites, mostly against images of nitride alloys, passed with 9 of 10: in eight cases in GaN, AlN and diamond (four from one experiment) r²SCAN puts the solute on the observed side of the core, as its size alone would, and in GaN it picks the dislocation that gathers more Al, but not the one that gathers more Mg. Binding energies in other hosts, and the charge levels, are unchecked."], "members": [{"member": "90° Shockley partial (Al core; double period)", "note": "Its charge is +1 at the core and −1 in the perfect crystal. Its record lists doubts.", "r²SCAN": 2.12, "HSE06": 2.23, "dielectric-dependent r²SCAN hybrid": 2.29}, {"member": "90° Shockley partial (As core; double period)", "note": "Its charge is −1 at the core and −1 in the perfect crystal. Its record lists doubts.", "r²SCAN": 1.32, "HSE06": 1.28, "dielectric-dependent r²SCAN hybrid": 1.38}, {"member": "30° Shockley partial (Al core)", "note": "Its charge is +1 at the core and −1 in the perfect crystal. Its record lists doubts.", "r²SCAN": 2.08, "HSE06": 2.17, "dielectric-dependent r²SCAN hybrid": 2.24}, {"member": "30° Shockley partial (As core)", "note": "Its charge is −1 at the core and −1 in the perfect crystal. Its record lists doubts.", "r²SCAN": 1.45, "HSE06": 1.37, "dielectric-dependent r²SCAN hybrid": 1.5}, {"member": "perfect 60° dislocation (Al core)", "note": "Its charge is 0 at the core and −1 in the perfect crystal.", "r²SCAN": 1.57, "HSE06": 1.56, "dielectric-dependent r²SCAN hybrid": 1.65}, {"member": "perfect 60° dislocation (As core)", "note": "Its charge is +1 at the core and −1 in the perfect crystal. Its record lists doubts.", "r²SCAN": 1.38, "HSE06": 1.56, "dielectric-dependent r²SCAN hybrid": 1.53}], "agreement": {"margin": 0.03, "all methods": {"on_each_member's_sign": {"agree": 6, "disagree": 0}, "on_each_pair's_order": {"agree": 13, "disagree": 1, "too_close_to_tell": 1}}, "HSE06 against r²SCAN": {"on_each_member's_sign": {"agree": 6, "disagree": 0}, "on_each_pair's_order": {"agree": 13, "disagree": 1, "too_close_to_tell": 1}, "mean_difference": 0.0417, "mean_absolute_difference_as_percent_of_the_mean_size": 5.1, "mean_absolute_difference_in_changes_between_members_as_percent_of_their_mean_size": 29.7}, "dielectric-dependent r²SCAN hybrid against r²SCAN": {"on_each_member's_sign": {"agree": 6, "disagree": 0}, "on_each_pair's_order": {"agree": 14, "disagree": 0, "too_close_to_tell": 1}, "mean_difference": 0.112, "mean_absolute_difference_as_percent_of_the_mean_size": 6.8, "mean_absolute_difference_in_changes_between_members_as_percent_of_their_mean_size": 15.6}}}]}